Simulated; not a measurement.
{"formula": "MgInBi2", "space_group": "P4/mmm", "property": "Bader charges", "method": {"name": "r²SCAN+rVV10, with Bader's analysis of the density", "program": "our DFT code", "known_error": "In our tests on over 100 crystals, our DFT code's and VASP's mean charges of an element differed by 0.01 e in the median, and by about 0.3 e at most, in perchlorates, where our DFT code's match a calculation with all the electrons."}, "notes": ["A Bader charge is not an oxidation state: in a salt it's usually smaller, and in an alloy it also counts how the atoms share the space.", "Our own script averages the atoms' charges, and gives any maximum of the density on a bond between two like atoms of a non-metal or metalloid to those atoms.", "Electrons between the atoms, as in an electride, count as an atom's unless the density has a maximum there.", "The values leave out spin–orbit coupling."], "structure": {"cell": {"a": 3.489, "c": 9.149}, "sites": [["Mg", "1a", 0, 0, 0], ["In", "1b", 0, 0, 0.5], ["Bi", "2h", 0.5, 0.5, 0.2251]], "relaxed_in": "r²SCAN+rVV10", "starting_structure": "a calculated one from the Alexandria database"}, "values": {"mean_charges_e": {"Mg": 1.51, "In": 0.21, "Bi": -0.86}, "mean_basin_volumes_Å3": {"Mg": 7.8, "In": 27.3, "Bi": 38.1}}, "ground_state": {"method": "r²SCAN+rVV10", "program": "our DFT code", "energy_above_hull_meV_per_atom": 123, "magnetic_order": "none"}, "run_times": {"this_property": ["Our DFT code, r²SCAN+rVV10 single point with Bader charges (4 atoms, 1,960 k-points): 20 s on 4 vCPUs (AMD EPYC)."]}}